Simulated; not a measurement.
{"formula": "Sc4MgPdZn2", "space_group": "R-3m", "property": "plasma frequency and Fermi velocity", "method": {"name": "r²SCAN", "program": "The DFT code and BoltzTraP2 26.3.1", "known_error": "In our tests on 28 metals, its plasma frequencies missed the measured ones by 13% in the median and were mostly too high, most of all in the magnets Fe and FeSn, at 1.7 and 2.6 times the measured."}, "notes": ["BoltzTraP2 interpolated the bands from 396 irreducible k-points. The sums over the Fermi surface are at 300 K, without spin–orbit coupling. The plasma frequency is Drude's, unscreened. All electrons are taken to have one mean free path λ, which isn't calculated. Correlations that make electrons heavier are left out."], "structure": {"cell": {"a": 4.782, "c": 23.386}, "sites": [["Sc", "6c", 0, 0, 0.1307], ["Sc", "6c", 0, 0, 0.3834], ["Mg", "3a", 0, 0, 0], ["Pd", "3b", 0, 0, 0.5], ["Zn", "6c", 0, 0, 0.2591]], "relaxed_in": "r²SCAN", "starting_structure": "a calculated one from the Alexandria database"}, "values": {"plasma_frequency_eV": 3.79, "rms_fermi_velocity_1e5_m_per_s": 4.05, "resistivity_times_mean_free_path_1e-16_ohm_m2": 15.3, "lowest_plasma_frequency_eV": 3.52, "highest_plasma_frequency_eV": 3.92, "resistivity_times_mean_free_path_along_best_axis_1e-16_ohm_m2": 14.6, "resistivity_times_mean_free_path_along_worst_axis_1e-16_ohm_m2": 17.0}, "ground_state": {"method": "r²SCAN", "program": "dft", "energy_above_hull_meV_per_atom": 21, "magnetic_order": "none"}, "notes_on_the_results": {"notes": ["The plasma frequency is 3.92 eV in the ab plane and 3.52 along c, with a root mean square of 3.79. On their own k-mesh, these sums have 0.65 states per eV and atom at the Fermi level.", "The resistivity times λ is 14.6 × 10⁻¹⁶ Ω m² in the ab plane and 17.0 along c, with a harmonic mean of 15.3."]}, "run_times": {"this_property": ["r²SCAN single point with band energies, 2 runs (8 atoms, 256 k-points): 12 s (bands at 58 k-points) and 13 s (bands at 144 k-points) on 4 vCPUs (AMD EPYC).", "r²SCAN single point with band energies, 3 runs (8 atoms, 256 k-points): from 8 s (bands at 396 k-points) to 12 s (bands at 320 k-points) on 16 vCPUs (AMD EPYC), summing to 30 s.", "BoltzTraP2, band interpolation and Boltzmann transport, 3 runs (8 atoms, 6 bands): from 3 s (58 irreducible k-points) to 4 s (396 irreducible k-points) on 4 vCPUs (Intel Xeon), summing to 10 s.", "Together these used 10 vCPU-minutes."]}}